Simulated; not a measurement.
{"formula": "PdCrO2", "space_group": "R-3m", "property": "relaxed structure and ground state", "method": {"name": "BLYP", "program": "dft", "in_general": "The crystal is relaxed with density functional theory in a plane-wave PAW code, using BLYP, a GGA functional, with spin. DFT starts from a learned potential's guess (PET-MAD or PET-OMat) where that lies near the starting structure, and from the starting structure too where the guess goes far. A few collinear magnetic orders are tried wherever a moment survives, and the relaxation keeps the starting symmetry unless such an order lowers it. All this is at 0 K, for perfectly ordered crystals, without zero-point energy, spin–orbit coupling, a Hubbard U or long-range dispersion forces.", "caveats": ["The ground state's runs didn't search the filling of the open d or f shell, so a state of lower energy, perhaps with a gap, may have been missed."]}, "caution": "Some of these results are doubtful; see the notes after them.", "values": {"volume_Å3_per_atom": 11.88, "density_g_per_cm3": 6.65, "formation_energy_eV_per_atom": -1.506, "band_gap_eV": 0.0, "magnetic_order": "antiferromagnetic", "net_spin_moment_μB_per_formula_unit": 0.0, "largest_atomic_spin_moment_μB": 2.27}, "structure": {"cell": {"a": 2.985, "c": 18.476}, "sites": [["Pd", "3a", 0, 0, 0], ["Cr", "3b", 0, 0, 0.5], ["O", "6c", 0, 0, 0.1115]], "relaxed_in": "BLYP", "starting_structure": "a calculated one from the Materials Project", "before_relaxation": {"space_group": "R-3m", "cell": {"a": 2.944, "c": 18.058}, "sites": [["Pd", "3a", 0, 0, 0], ["Cr", "3b", 0, 0, 0.5], ["O", "6c", 0, 0, 0.1113]]}}, "notes_on_the_results": {"notes": ["Relaxed PdCrO₂: space group R-3m, 4 atoms in the primitive cell, 11.88 Å³ per atom, 6.65 g/cm³", "Neighbours: Pd has 2 O at 2.06 Å (180° apart) and 6 Pd at 2.98 Å. Cr has 6 O at 2.00 Å [CrO₆ octahedron, angles 84 to 96°]. O has 3 Cr at 2.00 Å and 1 Pd at 2.06 Å. The shortest Cr–Cr distance is 2.98 Å and Pd–Cr 3.53 Å.", "Formation energy: −1.506 eV per atom, from fcc Pd (space group Fm-3m, ferromagnetic in BLYP, unlike the real metal), antiferromagnetic bcc Cr (space group Im-3m) and O₂ molecules.", "Magnetism: antiferromagnetic, with no net moment. Spins are opposed in 2/3 of the Cr–Cr pairs at 2.98 Å. The spins form (110) layers 1.5 Å apart, two up and two down. The moments within atomic spheres, whose radii are about 0.4 of each atom's shortest bond and so grow with it, are Cr ±2.27 μB.", "This is the lowest state found from 11 collinear starts. On the structure relaxed from parallel spins, rougher runs with fewer k-points give the states these energies in meV per Cr, by the share of Cr–Cr pairs that are opposed: this order (2/3 at 3.01 Å, 1/3 at 5.22 Å and 1/3 at 6.35 Å), −36; 2/3 at 3.01 Å, 1/3 at 5.22 Å and 2/3 at 6.35 Å, −35; 2/3 at 3.01 Å, 2/3 at 5.22 Å and 1/3 at 6.35 Å, −24; 1/3 at 3.01 Å, 2/3 at 5.22 Å and 1/6 at 6.35 Å, −19.9; parallel, 0. With each relaxed and with the full k-points, this state lies 46 meV per Cr below parallel spins. The list leaves out further states, from −18.9 up.", "By our own fit to the orders' energies, the Cr–Cr pairs at 3.01 Å favour opposed spins, yet this order has 1/3 of them parallel. So a non-collinear order, which this search leaves out, is likely to be lower on the undistorted crystal, although this order's distortion can make up for that.", "This order strains the crystal by up to 0.5% and shifts atoms by up to 0.03 Å, which is averaged out in the structure above.", "Band gap (BLYP): none, as the valence and conduction bands overlap, by at least 0.67 eV. The density of states at the Fermi level, averaged over about 0.1 eV, is 0.17 per eV per atom."]}, "run_times": {"this_calculation": ["BLYP single point, 14 runs: from 3 s (4 atoms, 256 k-points, spin-polarised) to 11 s (16 atoms, 128 k-points, spin-polarised, light settings) on 4 vCPUs (AMD EPYC), summing to 82 s.", "BLYP single point, 3 runs (16 atoms, spin-polarised): from 15 s (400 k-points, light settings) to 59 s (1,568 k-points) on 16 vCPUs (AMD EPYC), summing to 97 s.", "BLYP relaxation (4 atoms, 1,024 k-points, spin-polarised, 5 steps): 7 s on 4 vCPUs (AMD EPYC).", "BLYP relaxation, 3 runs (spin-polarised): from 8 s (4 atoms, 5,324 k-points, 4 steps) to 47 s (16 atoms, 192 k-points, 6 steps) on 16 vCPUs, summing to 73 s.", "BLYP single point with band energies, 3 runs (16 atoms, 1,568 k-points, spin-polarised): from 29 s (bands at 10 k-points) to 63 s (bands at 348 k-points) on 16 vCPUs (AMD EPYC), summing to 2.3 min.", "Together these used 88 vCPU-minutes."]}}